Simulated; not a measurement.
{"formula": "HfP2O7", "space_group": "P-1", "property": "spin–orbit splittings at the band edges", "method": {"name": "r²SCAN with spin–orbit coupling", "program": "dft", "known_error": "In our tests on 11 semiconductors with no atom heavier than tellurium, r²SCAN's split-off energies were typically 5% under the measured ones (in Carrier and Wei, arXiv:cond-mat/0403409), while its gaps are usually too narrow, and its spin splittings have had only one test against measurement (Sakano et al., arXiv:1205.3005)."}, "notes": ["The bands, and so the gap, were made self-consistent with spin–orbit coupling, with no atom moved.", "The crystal has an inversion, which with time reversal keeps every level twofold, so no band's spins are split.", "Coordinates of k are in the reciprocal axes of the conventional cell.", "The remaining notes are on the crystal's structure and ground state.", "The gap in r²SCAN is typically 20 to 30% too narrow, by our tests."], "caution": "The crystal's structure or ground state is in some doubt; see the notes after the results.", "values": {"r²SCAN_gap_without_the_coupling_eV": 6.06, "r²SCAN_gap_with_the_coupling_eV": 5.99, "valence_top_at": "near k = (0.04, 0.38, −0.08)", "conduction_bottom_at": "zone-boundary point k = (0.5, −0.5, 0)", "valence_spin_splitting_meV": 0, "valence_spin_splitting_coefficient_α_eV_Å": 0, "conduction_spin_splitting_meV": 0, "conduction_spin_splitting_coefficient_α_eV_Å": 0}, "structure": {"cell": {"a": 5.045, "b": 7.144, "c": 8.434, "alpha": 91.81, "beta": 94.34, "gamma": 105.66}, "sites": [["Hf", "1a", 0, 0, 0], ["Hf", "1h", 0.5, 0.5, 0.5], ["P", "2i", 0.0013, 0.3663, 0.7399], ["P", "2i", 0.3718, 0.7477, 0.8115], ["O", "2i", 0.0833, 0.8064, 0.1585], ["O", "2i", 0.167, 0.3299, 0.6048], ["O", "2i", 0.1833, 0.8789, 0.8267], ["O", "2i", 0.2024, 0.5348, 0.8578], ["O", "2i", 0.2424, 0.5614, 0.3193], ["O", "2i", 0.3768, 0.1938, 0.0694], ["O", "2i", 0.4474, 0.7266, 0.6421]], "relaxed_in": "r²SCAN", "starting_structure": "a calculated one from the Materials Project"}, "ground_state": {"method": "r²SCAN", "program": "dft", "energy_above_hull_meV_per_atom": 17, "magnetic_order": "none"}, "notes_on_the_results": {"notes": ["Without the coupling, neither edge is a threefold level that lies clear of the other bands, so no split-off energy is given.", "The remaining notes are on the crystal's structure and ground state.", "The crystal lies 17 meV per atom above another structure of this formula, one from the Materials Project in space group P2_1/c."]}, "run_times": {"this_property": ["r²SCAN+SOC single point with band energies (20 atoms, 40 k-points, with a search for the band edges over many further k-points): 17 s on 16 vCPUs (AMD EPYC)."]}}